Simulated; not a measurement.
{"material": "amorphous P₀.₇Si₀.₃O₂.₃₅ on Si₃Ge", "family": "amorphous insulators on silicon, germanium and other cubic channels", "design": {"channel": "Si3Ge", "host": "P", "guest": "Si", "share": 0.3, "nitrogen": 0}, "what": "one periodic stack of amorphous P₀.₇Si₀.₃O₂.₃₅ and Si₃Ge(001), with two interfaces", "formula": "Ge24O103P26Si75", "method": "A stack is periodic, with two abrupt interfaces on Si₃Ge(001), and has no native oxide, interlayer, hydrogen or fixed charge. The insulator has just enough extra anions to take the electrons of the faces' cut bonds. The channel is an unstrained, ordered cell of eight atoms, and not a random alloy. The insulator was melted and quenched between the faces by the learned potential PET-MAD, with every mass set to 25 u, under restraints that keep the channel whole, its back bonds free of anions, the anions apart and the film unpolarised. Then r²SCAN relaxed it for up to about eight steps at one k-point, with the channel's inner planes held, and lined up the two sides by the potentials at their atoms. The insulator's edges are medians over 5 cells of the glass alone, which PET-MAD quenched and r²SCAN relaxed. They are from PBE0 with 1/ε∞ of exact exchange, in one snapshot of PET-MAD's zero-point and 300 K vibrations. The channel's edges are HSE06's at r²SCAN's lattice, with the valence edge raised as spin–orbit coupling raises r²SCAN's. The code is our DFT code, but for the channel's lattice and spin–orbit shift and the glass's ε∞, which are VASP's.", "check_against_measurements": {"summary": "This method failed its check, against internal photoemission from one group on 12 channels and photoemission from seven groups on silicon. Between channels, a change in the insulator's conduction edge over the channel's valence edge was 0.68 eV off (root mean square), where 0.5 was allowed and predicting no change gives 0.70. A change of insulator was 0.69 eV off for electrons, against 0.64, and 0.87 for holes, against 0.92. Without silica, both were about twice as far off as predicting no change. Against internal photoemission, the conduction edges of insulators other than silica lay 0.5 eV too low on silicon, on average, and 0.5 eV too high on germanium. Barriers for holes were 0.7 eV too high on average, and Al₂O₃'s and HfO₂'s on silicon 0.9 to 2.3 eV too high. Nine of the alloy channels weren't compared, SiGe among them. The channel's gap, which the barrier for electrons subtracts, is unchecked, as are the density, the permittivity and the bonds.", "properties": {}}, "caveats": ["The potential feels no long-range field, and it sets where the ions near the interface end up, and so the interface's dipole. Melting eight pairs again in r²SCAN moved their mean barriers by up to 0.7 eV, and the standard errors leave that out.", "A stack has a gap if r²SCAN gives it over 0.3 eV at its one k-point. The others are averaged in, and the mean is unsound if they are the majority.", "By our own rule, a cell is partly crystallised if its cations' strongest Bragg peak is over half a perfect crystal's. Glassy ones have 0.15 to 0.4 of it, and some lie between.", "The hybrid's gaps of these glasses can miss those of real films by about 2 eV either way. Silica's is 9.9 eV against a measured 8.9 (Afanas'ev and Stesmans, 2000)."], "this_stack": {"electron_barrier_ev": null, "hole_barrier_ev": null, "r2scan_gap_at_one_k_point_ev": 0.191}, "mean_of_all_stacks": {"electron_barrier_ev": null, "hole_barrier_ev": null, "percent_with_a_gap": 40.0}, "partly_crystallised": false, "strongest_bragg_peak_of_the_cations": 0.241, "mean_atom_of_the_channel_faces": {"bonds_to_insulator_anions": 2.312, "bonds_to_insulator_cations": 0.0, "bonds_along_the_face": 0.0, "share_with_under_four_bonds": 0.062}, "largest_force_left_ev_angstrom": 0.276, "quench_ps": 14.1, "structure_from_learned_potential": {"lattice_angstrom": [[10.99, 0.0, 0.0], [0.0, 10.99, 0.0], [0.0, 0.0, 32.639]], "sites_fractional": [["Si", 0.9844, 0.988, 0.421], ["Si", 0.2656, 0.2539, 0.4193], ["Si", 0.9405, 0.4934, 0.4379], ["Si", 0.2758, 0.7826, 0.418], ["Si", 0.4711, 0.9914, 0.4207], ["Si", 0.7619, 0.2715, 0.4244], ["Si", 0.4069, 0.4854, 0.4448], ["Si", 0.783, 0.784, 0.4199], ["Ge", 0.1104, 0.3788, 0.3857], ["Si", 0.3777, 0.1276, 0.3751], ["Ge", 0.1251, 0.8798, 0.378], ["Si", 0.3802, 0.6184, 0.385], ["Ge", 0.617, 0.3844, 0.383], ["Si", 0.8718, 0.1306, 0.3813], ["Ge", 0.6227, 0.879, 0.3828], ["Si", 0.8794, 0.6254, 0.3817], ["Si", 0.0006, 0.2508, 0.3385], ["Ge", 0.2507, 0.0031, 0.3348], ["Si", 0.0017, 0.7471, 0.3376], ["Ge", 0.2468, 0.4972, 0.34], ["Si", 0.5059, 0.2544, 0.3368], ["Ge", 0.7493, 0.003, 0.3378], ["Si", 0.5031, 0.7452, 0.3398], ["Ge", 0.7499, 0.5012, 0.3383], ["Si", 0.1236, 0.1264, 0.2946], ["Si", 0.3764, 0.3736, 0.2946], ["Si", 0.1236, 0.6264, 0.2946], ["Si", 0.3764, 0.8736, 0.2946], ["Si", 0.6236, 0.1264, 0.2946], ["Si", 0.8764, 0.3736, 0.2946], ["Si", 0.6236, 0.6264, 0.2946], ["Si", 0.8764, 0.8736, 0.2946], ["Si", 0.9986, 0.0014, 0.2535], ["Si", 0.2514, 0.2486, 0.2535], ["Si", 0.9986, 0.5014, 0.2535], ["Si", 0.2514, 0.7486, 0.2535], ["Si", 0.4986, 0.0014, 0.2535], ["Si", 0.7514, 0.2486, 0.2535], ["Si", 0.4986, 0.5014, 0.2535], ["Si", 0.7514, 0.7486, 0.2535], ["Ge", 0.1236, 0.3736, 0.2114], ["Si", 0.3764, 0.1264, 0.2114], ["Ge", 0.1236, 0.8736, 0.2114], ["Si", 0.3764, 0.6264, 0.2114], ["Ge", 0.6236, 0.3736, 0.2114], ["Si", 0.8764, 0.1264, 0.2114], ["Ge", 0.6236, 0.8736, 0.2114], ["Si", 0.8764, 0.6264, 0.2114], ["Si", 0.9986, 0.2486, 0.1684], ["Ge", 0.2514, 0.0014, 0.1684], ["Si", 0.9986, 0.7486, 0.1684], ["Ge", 0.2514, 0.5014, 0.1684], ["Si", 0.4986, 0.2486, 0.1684], ["Ge", 0.7514, 0.0014, 0.1684], ["Si", 0.4986, 0.7486, 0.1684], ["Ge", 0.7514, 0.5014, 0.1684], ["Si", 0.1236, 0.1264, 0.1263], ["Si", 0.3764, 0.3736, 0.1263], ["Si", 0.1236, 0.6264, 0.1263], ["Si", 0.3764, 0.8736, 0.1263], ["Si", 0.6236, 0.1264, 0.1263], ["Si", 0.8764, 0.3736, 0.1263], ["Si", 0.6236, 0.6264, 0.1263], ["Si", 0.8764, 0.8736, 0.1263], ["Si", 0.0092, 0.989, 0.0847], ["Si", 0.2495, 0.2487, 0.087], ["Si", 0.9968, 0.4981, 0.0851], ["Si", 0.2523, 0.748, 0.0813], ["Si", 0.4995, 0.0025, 0.0847], ["Si", 0.7519, 0.2512, 0.0885], ["Si", 0.4978, 0.5015, 0.0858], ["Si", 0.7579, 0.7476, 0.0846], ["Ge", 0.0803, 0.3273, 0.0491], ["Si", 0.3785, 0.137, 0.0453], ["Ge", 0.1146, 0.8556, 0.0354], ["Si", 0.3832, 0.6168, 0.0391], ["Ge", 0.6227, 0.3704, 0.0473], ["Si", 0.9183, 0.1671, 0.0558], ["Ge", 0.633, 0.8773, 0.0433], ["Si", 0.89, 0.6286, 0.0412], ["Si", 0.112, 0.2802, 0.9805], ["Ge", 0.2425, 0.0213, 0.0036], ["Si", 0.0382, 0.6505, 0.9876], ["Ge", 0.3054, 0.4916, 0.9773], ["Si", 0.4948, 0.266, 0.0024], ["Ge", 0.8012, 0.0207, 0.0232], ["Si", 0.5334, 0.7227, 0.0001], ["Ge", 0.7342, 0.5131, 0.0064], ["O", 0.6899, 0.0716, 0.6226], ["Si", 0.3713, 0.0573, 0.6225], ["Si", 0.4488, 0.6045, 0.6658], ["P", 0.6471, 0.0375, 0.7413], ["O", 0.717, 0.9304, 0.752], ["O", 0.364, 0.9564, 0.5157], ["O", 0.522, 0.0348, 0.8417], ["O", 0.1723, 0.9116, 0.9412], ["P", 0.8117, 0.1908, 0.7879], ["P", 0.178, 0.6078, 0.4811], ["O", 0.6934, 0.2218, 0.4657], ["O", 0.2591, 0.0151, 0.6584], ["O", 0.8485, 0.5042, 0.7257], ["O", 0.0675, 0.5418, 0.4645], ["O", 0.1796, 0.6218, 0.9869], ["P", 0.6759, 0.7346, 0.6649], ["O", 0.4946, 0.2639, 0.8275], ["O", 0.3287, 0.7314, 0.5644], ["O", 0.3334, 0.541, 0.9226], ["O", 0.4726, 0.2802, 0.7248], ["O", 0.8921, 0.1562, 0.6916], ["O", 0.9237, 0.4243, 0.8961], ["O", 0.4211, 0.5988, 0.6179], ["O", 0.6288, 0.43, 0.7534], ["O", 0.7493, 0.6993, 0.706], ["O", 0.4524, 0.1288, 0.5888], ["P", 0.2687, 0.5551, 0.8818], ["O", 0.8267, 0.7752, 0.8264], ["O", 0.7679, 0.0931, 0.9276], ["P", 0.5002, 0.1682, 0.8581], ["O", 0.3866, 0.8925, 0.8967], ["O", 0.4682, 0.7821, 0.9592], ["P", 0.9149, 0.4175, 0.9435], ["O", 0.54, 0.7153, 0.6794], ["O", 0.1595, 0.5063, 0.7381], ["O", 0.2649, 0.6954, 0.7671], ["P", 0.8666, 0.6705, 0.8031], ["O", 0.9852, 0.5206, 0.9634], ["O", 0.7373, 0.7315, 0.4639], ["O", 0.9074, 0.6406, 0.8904], ["O", 0.1267, 0.5611, 0.8895], ["O", 0.1632, 0.8585, 0.541], ["O", 0.179, 0.0043, 0.8687], ["O", 0.8809, 0.3573, 0.4338], ["O", 0.2262, 0.163, 0.4578], ["O", 0.2159, 0.3295, 0.787], ["P", 0.9841, 0.1551, 0.7231], ["Si", 0.8662, 0.9883, 0.9336], ["O", 0.712, 0.6682, 0.6287], ["O", 0.0456, 0.8268, 0.8832], ["O", 0.164, 0.0767, 0.5272], ["Si", 0.9975, 0.5272, 0.8663], ["O", 0.5165, 0.0441, 0.7624], ["O", 0.1973, 0.3795, 0.9594], ["O", 0.5101, 0.4804, 0.6834], ["O", 0.7687, 0.5646, 0.7981], ["P", 0.9389, 0.7615, 0.9082], ["O", 0.1997, 0.7303, 0.4598], ["P", 0.5417, 0.6014, 0.5049], ["O", 0.2633, 0.3252, 0.7035], ["O", 0.0559, 0.4024, 0.8372], ["O", 0.3953, 0.4966, 0.7535], ["O", 0.835, 0.8561, 0.9101], ["Si", 0.6235, 0.1053, 0.9352], ["O", 0.4831, 0.9683, 0.6435], ["O", 0.3815, 0.2463, 0.527], ["O", 0.3149, 0.6402, 0.8517], ["P", 0.2575, 0.9741, 0.5411], ["P", 0.6205, 0.0003, 0.651], ["P", 0.2578, 0.1074, 0.8523], ["P", 0.3659, 0.2265, 0.7001], ["O", 0.5772, 0.1874, 0.8962], ["O", 0.7833, 0.4238, 0.9586], ["O", 0.722, 0.9989, 0.4831], ["P", 0.2542, 0.8333, 0.7743], ["O", 0.495, 0.7111, 0.485], ["O", 0.977, 0.596, 0.8217], ["O", 0.1538, 0.1403, 0.9769], ["O", 0.291, 0.5286, 0.4763], ["O", 0.9751, 0.2947, 0.9561], ["P", 0.4883, 0.2257, 0.5536], ["O", 0.2758, 0.4112, 0.8589], ["O", 0.1212, 0.704, 0.5998], ["O", 0.6122, 0.067, 0.6963], ["O", 0.1559, 0.6329, 0.527], ["O", 0.7052, 0.1639, 0.7563], ["O", 0.3679, 0.8897, 0.4325], ["P", 0.6366, 0.1004, 0.4855], ["P", 0.8802, 0.6416, 0.714], ["P", 0.114, 0.1395, 0.4866], ["O", 0.3229, 0.6279, 0.6908], ["O", 0.1656, 0.2135, 0.8487], ["O", 0.4272, 0.3666, 0.9752], ["P", 0.439, 0.9061, 0.9375], ["O", 0.6348, 0.6254, 0.9841], ["O", 0.561, 0.3239, 0.572], ["O", 0.994, 0.0313, 0.9108], ["O", 0.3932, 0.1951, 0.6569], ["O", 0.9753, 0.6596, 0.6843], ["O", 0.7911, 0.1526, 0.8299], ["O", 0.3157, 0.12, 0.7264], ["Si", 0.1663, 0.3618, 0.7393], ["O", 0.0467, 0.0303, 0.4646], ["O", 0.9855, 0.7476, 0.9519], ["O", 0.523, 0.4858, 0.4772], ["O", 0.8432, 0.5374, 0.474], ["O", 0.3729, 0.3464, 0.4353], ["O", 0.2587, 0.891, 0.7299], ["O", 0.6854, 0.877, 0.6652], ["O", 0.9124, 0.6989, 0.7581], ["O", 0.6784, 0.5996, 0.5196], ["Si", 0.7671, 0.4555, 0.764], ["O", 0.3621, 0.1492, 0.8805], ["Si", 0.5041, 0.427, 0.729], ["O", 0.8846, 0.9555, 0.9806], ["P", 0.1862, 0.7322, 0.5626], ["O", 0.8299, 0.332, 0.7819], ["O", 0.376, 0.989, 0.9694], ["O", 0.8854, 0.7081, 0.5253], ["P", 0.4615, 0.6833, 0.5793], ["O", 0.0463, 0.2845, 0.7308], ["O", 0.9324, 0.132, 0.7688], ["O", 0.8939, 0.8759, 0.4309], ["O", 0.0893, 0.0598, 0.7196], ["O", 0.1528, 0.8732, 0.7994], ["P", 0.1043, 0.9438, 0.9048], ["P", 0.7985, 0.6515, 0.4979], ["O", 0.572, 0.9678, 0.935], ["Si", 0.2865, 0.5843, 0.7359], ["O", 0.4762, 0.5703, 0.5468], ["P", 0.1801, 0.3497, 0.8319], ["O", 0.5897, 0.1782, 0.9757], ["O", 0.2744, 0.9934, 0.5879], ["O", 0.5193, 0.0785, 0.4574], ["O", 0.5888, 0.1362, 0.528], ["Si", 0.4421, 0.9964, 0.8009], ["O", 0.0399, 0.2455, 0.4956], ["Si", 0.2258, 0.015, 0.705], ["O", 0.3866, 0.8636, 0.7932], ["O", 0.3115, 0.0757, 0.8107]]}, "structure_after_r2scan": {"lattice_angstrom": [[10.99, 0.0, 0.0], [0.0, 10.99, 0.0], [0.0, 0.0, 32.639]], "sites_fractional": [["Si", 0.9761, 0.9926, 0.418], ["Si", 0.2624, 0.2549, 0.4162], ["Si", 0.9423, 0.4899, 0.4318], ["Si", 0.273, 0.7852, 0.4164], ["Si", 0.4707, 0.9918, 0.4187], ["Si", 0.7594, 0.2678, 0.4225], ["Si", 0.3973, 0.4901, 0.4429], ["Si", 0.7811, 0.7832, 0.4183], ["Ge", 0.1061, 0.3783, 0.3852], ["Si", 0.3752, 0.127, 0.3742], ["Ge", 0.1213, 0.8829, 0.3771], ["Si", 0.3745, 0.6197, 0.383], ["Ge", 0.6198, 0.3773, 0.3799], ["Si", 0.8655, 0.1308, 0.3777], ["Ge", 0.6202, 0.8768, 0.3825], ["Si", 0.8759, 0.6279, 0.3798], ["Si", 0.9987, 0.2506, 0.3377], ["Ge", 0.2501, 0.0027, 0.334], ["Si", 0.0005, 0.7474, 0.3368], ["Ge", 0.2435, 0.4959, 0.3394], ["Si", 0.5019, 0.2521, 0.336], ["Ge", 0.7456, 0.9992, 0.3366], ["Si", 0.5012, 0.7454, 0.3392], ["Ge", 0.749, 0.5028, 0.3374], ["Si", 0.1236, 0.1264, 0.2946], ["Si", 0.3764, 0.3736, 0.2946], ["Si", 0.1236, 0.6264, 0.2946], ["Si", 0.3764, 0.8736, 0.2946], ["Si", 0.6236, 0.1264, 0.2946], ["Si", 0.8764, 0.3736, 0.2946], ["Si", 0.6236, 0.6264, 0.2946], ["Si", 0.8764, 0.8736, 0.2946], ["Si", 0.9986, 0.0014, 0.2535], ["Si", 0.2514, 0.2486, 0.2535], ["Si", 0.9986, 0.5014, 0.2535], ["Si", 0.2514, 0.7486, 0.2535], ["Si", 0.4986, 0.0014, 0.2535], ["Si", 0.7514, 0.2486, 0.2535], ["Si", 0.4986, 0.5014, 0.2535], ["Si", 0.7514, 0.7486, 0.2535], ["Ge", 0.1236, 0.3736, 0.2114], ["Si", 0.3764, 0.1264, 0.2114], ["Ge", 0.1236, 0.8736, 0.2114], ["Si", 0.3764, 0.6264, 0.2114], ["Ge", 0.6236, 0.3736, 0.2114], ["Si", 0.8764, 0.1264, 0.2114], ["Ge", 0.6236, 0.8736, 0.2114], ["Si", 0.8764, 0.6264, 0.2114], ["Si", 0.9986, 0.2486, 0.1684], ["Ge", 0.2514, 0.0014, 0.1684], ["Si", 0.9986, 0.7486, 0.1684], ["Ge", 0.2514, 0.5014, 0.1684], ["Si", 0.4986, 0.2486, 0.1684], ["Ge", 0.7514, 0.0014, 0.1684], ["Si", 0.4986, 0.7486, 0.1684], ["Ge", 0.7514, 0.5014, 0.1684], ["Si", 0.1236, 0.1264, 0.1263], ["Si", 0.3764, 0.3736, 0.1263], ["Si", 0.1236, 0.6264, 0.1263], ["Si", 0.3764, 0.8736, 0.1263], ["Si", 0.6236, 0.1264, 0.1263], ["Si", 0.8764, 0.3736, 0.1263], ["Si", 0.6236, 0.6264, 0.1263], ["Si", 0.8764, 0.8736, 0.1263], ["Si", 0.011, 0.9952, 0.0876], ["Si", 0.2467, 0.2505, 0.0866], ["Si", 0.994, 0.499, 0.0846], ["Si", 0.2502, 0.7505, 0.0811], ["Si", 0.4984, 0.003, 0.0832], ["Si", 0.7524, 0.2494, 0.0874], ["Si", 0.4958, 0.502, 0.0846], ["Si", 0.7489, 0.7553, 0.0833], ["Ge", 0.069, 0.3211, 0.05], ["Si", 0.3758, 0.1399, 0.0441], ["Ge", 0.109, 0.8624, 0.0351], ["Si", 0.3784, 0.622, 0.0384], ["Ge", 0.6206, 0.3685, 0.0456], ["Si", 0.9104, 0.1548, 0.0534], ["Ge", 0.6319, 0.8891, 0.0379], ["Si", 0.8838, 0.6325, 0.0419], ["Si", 0.1048, 0.291, 0.9809], ["Ge", 0.233, 0.0316, 0.0026], ["Si", 0.0328, 0.669, 0.9896], ["Ge", 0.2947, 0.5035, 0.9759], ["Si", 0.4857, 0.2735, 0.0002], ["Ge", 0.8511, 0.966, 0.0197], ["Si", 0.5283, 0.7315, 0.0004], ["Ge", 0.7266, 0.5207, 0.007], ["O", 0.6641, 0.0792, 0.6153], ["Si", 0.3458, 0.0651, 0.6153], ["Si", 0.4195, 0.6174, 0.6583], ["P", 0.6213, 0.0429, 0.7335], ["O", 0.6969, 0.9391, 0.7433], ["O", 0.3406, 0.9641, 0.5093], ["O", 0.4922, 0.0391, 0.8356], ["O", 0.1468, 0.9504, 0.9356], ["P", 0.7814, 0.1972, 0.7794], ["P", 0.1708, 0.6121, 0.4783], ["O", 0.6918, 0.2217, 0.4642], ["O", 0.2343, 0.0202, 0.6519], ["O", 0.8242, 0.5231, 0.7222], ["O", 0.0641, 0.5487, 0.4593], ["O", 0.1737, 0.6379, 0.9824], ["P", 0.6486, 0.7404, 0.6601], ["O", 0.4763, 0.267, 0.8198], ["O", 0.3177, 0.7408, 0.5533], ["O", 0.317, 0.544, 0.917], ["O", 0.4461, 0.2883, 0.7159], ["O", 0.8712, 0.164, 0.6833], ["O", 0.9122, 0.4365, 0.8957], ["O", 0.3953, 0.6178, 0.6106], ["O", 0.603, 0.4387, 0.7422], ["O", 0.7184, 0.7147, 0.7026], ["O", 0.4238, 0.1377, 0.5816], ["P", 0.2542, 0.561, 0.8766], ["O", 0.7666, 0.7696, 0.828], ["O", 0.7402, 0.1039, 0.9142], ["P", 0.4749, 0.1747, 0.8517], ["O", 0.3651, 0.886, 0.8959], ["O", 0.4631, 0.7848, 0.9575], ["P", 0.9088, 0.4322, 0.944], ["O", 0.512, 0.7255, 0.6743], ["O", 0.132, 0.5145, 0.7299], ["O", 0.2401, 0.7022, 0.7601], ["P", 0.8182, 0.6723, 0.8039], ["O", 0.9792, 0.5379, 0.9615], ["O", 0.7422, 0.7305, 0.463], ["O", 0.8947, 0.6559, 0.891], ["O", 0.112, 0.5763, 0.8826], ["O", 0.1428, 0.8635, 0.5352], ["O", 0.1635, 0.0048, 0.8591], ["O", 0.8755, 0.3555, 0.4295], ["O", 0.2173, 0.1616, 0.4535], ["O", 0.1881, 0.3427, 0.7811], ["P", 0.959, 0.163, 0.7161], ["Si", 0.8506, 0.0149, 0.9227], ["O", 0.6863, 0.6643, 0.6263], ["O", 0.0316, 0.8343, 0.8819], ["O", 0.1449, 0.0866, 0.5233], ["Si", 0.9757, 0.541, 0.8655], ["O", 0.4932, 0.0457, 0.7557], ["O", 0.1855, 0.3936, 0.9591], ["O", 0.4781, 0.4899, 0.6741], ["O", 0.7282, 0.5631, 0.794], ["P", 0.926, 0.7761, 0.9097], ["O", 0.1975, 0.7359, 0.4584], ["P", 0.5418, 0.6047, 0.5012], ["O", 0.2344, 0.3297, 0.6975], ["O", 0.0304, 0.4157, 0.8321], ["O", 0.3681, 0.504, 0.7446], ["O", 0.8221, 0.8701, 0.9079], ["Si", 0.6009, 0.1126, 0.9295], ["O", 0.4575, 0.974, 0.6356], ["O", 0.373, 0.2543, 0.5176], ["O", 0.3043, 0.6355, 0.8441], ["P", 0.2352, 0.9804, 0.5352], ["P", 0.5941, 0.006, 0.643], ["P", 0.2314, 0.1152, 0.8434], ["P", 0.3373, 0.2327, 0.6929], ["O", 0.5442, 0.1936, 0.8908], ["O", 0.7767, 0.4362, 0.9582], ["O", 0.7152, 0.0008, 0.4847], ["P", 0.2266, 0.8397, 0.7675], ["O", 0.5016, 0.7161, 0.4806], ["O", 0.9315, 0.6008, 0.821], ["O", 0.1532, 0.1543, 0.9746], ["O", 0.2843, 0.5325, 0.4754], ["O", 0.9692, 0.3089, 0.955], ["P", 0.471, 0.236, 0.5479], ["O", 0.2508, 0.4115, 0.8539], ["O", 0.1238, 0.7146, 0.597], ["O", 0.5821, 0.0692, 0.6887], ["O", 0.1397, 0.6364, 0.5238], ["O", 0.6776, 0.1715, 0.7465], ["O", 0.3675, 0.8899, 0.4301], ["P", 0.6306, 0.1033, 0.4847], ["P", 0.8497, 0.664, 0.7145], ["P", 0.1031, 0.1518, 0.482], ["O", 0.2937, 0.6393, 0.6834], ["O", 0.1356, 0.218, 0.8398], ["O", 0.4156, 0.3765, 0.9744], ["P", 0.4238, 0.9052, 0.9357], ["O", 0.6272, 0.6308, 0.9837], ["O", 0.5366, 0.3339, 0.5689], ["O", 0.9711, 0.0495, 0.8932], ["O", 0.3611, 0.203, 0.6493], ["O", 0.9507, 0.6935, 0.6881], ["O", 0.7572, 0.158, 0.8209], ["O", 0.2926, 0.1248, 0.7193], ["Si", 0.1392, 0.3703, 0.7336], ["O", 0.0277, 0.0459, 0.4617], ["O", 0.9707, 0.765, 0.9532], ["O", 0.5159, 0.4894, 0.4741], ["O", 0.843, 0.5317, 0.4695], ["O", 0.3663, 0.3515, 0.4319], ["O", 0.2324, 0.8964, 0.7229], ["O", 0.6599, 0.8819, 0.6556], ["O", 0.8652, 0.7146, 0.7599], ["O", 0.6773, 0.592, 0.5159], ["Si", 0.7375, 0.4634, 0.7574], ["O", 0.3338, 0.1596, 0.8715], ["Si", 0.4759, 0.4355, 0.7195], ["O", 0.8959, 0.0125, 0.9676], ["P", 0.1751, 0.7394, 0.5572], ["O", 0.8007, 0.3377, 0.7728], ["O", 0.3613, 0.988, 0.9673], ["O", 0.8859, 0.6941, 0.5241], ["P", 0.4474, 0.6987, 0.5726], ["O", 0.0197, 0.2919, 0.7253], ["O", 0.9026, 0.1379, 0.7609], ["O", 0.8883, 0.88, 0.4287], ["O", 0.066, 0.0695, 0.7136], ["O", 0.1224, 0.8782, 0.7914], ["P", 0.0823, 0.9623, 0.8975], ["P", 0.8006, 0.6423, 0.4951], ["O", 0.5517, 0.9747, 0.9291], ["Si", 0.2585, 0.5928, 0.7282], ["O", 0.472, 0.5817, 0.5429], ["P", 0.1522, 0.3589, 0.8268], ["O", 0.5726, 0.1887, 0.9693], ["O", 0.2518, 0.9958, 0.5822], ["O", 0.5166, 0.0801, 0.4556], ["O", 0.5788, 0.1455, 0.5259], ["Si", 0.4156, 0.0036, 0.7944], ["O", 0.0394, 0.2652, 0.4897], ["Si", 0.2001, 0.0204, 0.6983], ["O", 0.358, 0.8716, 0.7863], ["O", 0.2863, 0.0864, 0.8014]]}, "definitions": "The barrier for holes is the channel's valence edge less the insulator's, and that for electrons is the insulator's conduction edge less the channel's. By our own rule, the glass's valence edge passes over one filled level for every 20 anions, which in oxides usually puts it 0.2 to 0.7 eV under the highest, and with nitrogen can put it further. Its conduction edge passes over up to as many empty levels that are spread over fewer than ten atoms.", "notes_on_the_results": {"why_null": "Most of this design's stacks have no gap, so charge can cross their interfaces and pin the line-up. The mean barriers are left null, as are those of each stack with no gap."}, "run_times": ["r²SCAN and HSE06 on the channel's crystal in our DFT code (8 atoms): 120 s on 16 vCPUs (Intel Xeon).", "melt, quench and vibrations of the glass with PET-MAD, 6 runs (114 atoms): 2,326 to 2,442 s each on 4 vCPUs (AMD EPYC).", "r²SCAN relaxation of the glass in our DFT code, 5 runs (114 atoms): 423 to 877 s each on 16 vCPUs (AMD EPYC, Intel Xeon).", "levels of the glass in our DFT code, once with HSE06 and twice with dielectric-dependent PBE0, 5 runs (114 atoms): 280 to 1,039 s each on 16 vCPUs (AMD EPYC, Intel Xeon).", "r²SCAN relaxation of the glass in our DFT code, with no result: 3,830 s on 16 vCPUs (AMD EPYC).", "melt and quench of the insulator on the channel with PET-MAD, 10 runs (228 atoms): 974 to 1,493 s each on 16 vCPUs (AMD EPYC).", "r²SCAN relaxation of the stack in our DFT code, 10 runs (228 atoms): 219 to 529 s each on 16 vCPUs (Intel Xeon)."]}